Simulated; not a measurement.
{"formula": "HfNb(PO4)3", "space_group": "R3c", "property": "electric field gradients and quadrupole couplings", "method": {"name": "r²SCAN", "program": "dft", "known_error": "In our tests on 74 crystals, 83 quadrupole couplings of various elements lay typically 10% from the measured ones, and within 25% four times in five, though small ones can be far off."}, "notes": ["The gradients are for atoms at rest. Vzz is the tensor's principal value of largest size. A coupling is the size of eQVzz/h, for the isotope's tabulated quadrupole moment Q (Stone, IAEA, INDC(NDS)-0833, 2021). A site's number counts its element's sites in the structure's order.", "Spin–orbit coupling is left out, which can move the gradients at and beside Hf. In our tests it moved some heavy elements' by next to nothing, and Bi's in Bi₂Se₃ by over half.", "The remaining notes are on the crystal's structure and ground state.", "In a wide-gap oxide of Ti, V, Nb, Ta, Mo or W, the gap in r²SCAN is typically 0 to 15% below the measured edge of absorption, by our tests."], "values": {"sites": {"Hf": {"Vzz_1e21_V_per_m2": 7.68, "asymmetry": 0.0, "isotope": "177Hf", "quadrupole_coupling_size_MHz": 625, "highest_NQR_line_MHz": 134}, "Nb": {"Vzz_1e21_V_per_m2": 0.46, "asymmetry": 0.0, "Vzz_axis": "along c", "isotope": "93Nb", "quadrupole_coupling_size_MHz": 3.58, "highest_NQR_line_MHz": 0.596}, "P": {"Vzz_1e21_V_per_m2": -2.22, "asymmetry": 0.43}, "O1": {"Vzz_1e21_V_per_m2": 9.34, "asymmetry": 0.06, "isotope": "17O", "quadrupole_coupling_size_MHz": 5.78, "highest_NQR_line_MHz": 1.73}, "O2": {"Vzz_1e21_V_per_m2": 9.45, "asymmetry": 0.08, "isotope": "17O", "quadrupole_coupling_size_MHz": 5.85, "highest_NQR_line_MHz": 1.75}, "O3": {"Vzz_1e21_V_per_m2": 9.43, "asymmetry": 0.06, "isotope": "17O", "quadrupole_coupling_size_MHz": 5.84, "highest_NQR_line_MHz": 1.75}, "O4": {"Vzz_1e21_V_per_m2": 9.93, "asymmetry": 0.07, "isotope": "17O", "quadrupole_coupling_size_MHz": 6.15, "highest_NQR_line_MHz": 1.84}}}, "structure": {"cell": {"a": 8.781, "c": 22.522}, "sites": [["Hf", "6a", 0, 0, -0.0016], ["Nb", "6a", 0, 0, 0.2155], ["P", "18b", 0.0564, 0.3813, 0.2745], ["O", "18b", 0.0231, 0.1967, 0.5534], ["O", "18b", 0.0439, 0.2003, 0.2647], ["O", "18b", 0.1453, 0.4602, 0.6179], ["O", "18b", 0.1739, 0.4665, 0.3295]], "relaxed_in": "r²SCAN", "starting_structure": "a calculated one from the Materials Project"}, "ground_state": {"method": "r²SCAN", "program": "dft", "energy_above_hull_meV_per_atom": 0, "magnetic_order": "none"}, "notes_on_the_results": {"notes": ["By Löwdin's projections, Nb's d orbitals hold 2.88 electrons, and dxy + dx²−y² − (dxz + dyz)/2 − dz² is +0.02, with z along the axis of Vzz. These counts move charge from anions to cations, so they compare only between sites with like neighbours, and to about 0.03 electron. A positive imbalance makes Vzz more positive, but uneven p orbitals, which aren't counted, often outweigh it."]}, "run_times": {"this_property": ["r²SCAN single point with electric field gradients (34 atoms, 108 k-points): 22 s on 16 vCPUs (AMD EPYC).", "r²SCAN single point (34 atoms, 108 k-points): 33 s on 16 vCPUs (AMD EPYC).", "Together these used 15 vCPU-minutes."]}}